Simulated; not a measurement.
{"material": "amorphous Si₆₀B₃₂Al₈ oxynitride with 50% N", "nominal_atomic_percent": {"Al": 3.28, "B": 13.11, "N": 29.51, "O": 29.51, "Si": 24.59}, "how_its_cells_were_made": "The learned potential PET-MAD-S 1.6 cooled 6 melts of about 100 atoms (starting temperature 3800 to 4300 K) at 100 to 120 K/ps, with its pressure corrected to DFT's, to 45% of their starting temperature, and then to 300 K in a few ps. VASP, in r²SCAN+rVV10 without spin, then relaxed each glass's atoms and volume at 0 K. Springs kept the hot anions from pairing. So fast a quench leaves more disorder than a real glass has, and the composition may really crystallise or unmix.", "caution": "Some of these results are doubtful; see the notes after them.", "cell": "Number 6 of 6. One cell's values scatter about the glass's.", "atoms_in_the_cell": {"Al": 4, "B": 13, "N": 29, "O": 30, "Si": 24}, "structure": {"method": "A learned potential's quench, last relaxed in r²SCAN+rVV10 by our DFT code.", "cubic_cell_side_angstrom": 10.644, "positions_angstrom": {"Al": [[1.46, 1.09, 2.17], [2.83, 5.14, 3.83], [7.47, 3.02, 2.66], [0.12, 8.11, 4.54]], "B": [[3.77, 6.3, 6.1], [5.8, 7.84, 6.4], [1.17, 6.33, 0.5], [8.54, 9.46, 3.92], [0.79, 3.6, 7.98], [8.7, 1.24, 4.5], [1.13, 10.38, 10.44], [1.17, 1.1, 8.31], [1.96, 4.66, 6.1], [1.39, 7.29, 2.56], [6.59, 7.55, 0.33], [1.11, 3.07, 4.7], [4.84, 3.75, 2.26]], "N": [[8.86, 8.25, 4.31], [4.2, 5.9, 4.74], [1.96, 7.33, 1.18], [0.87, 9.51, 5.39], [0.75, 0.18, 7.38], [6.42, 8.7, 10.32], [2.44, 5.98, 6.5], [5.0, 10.4, 8.5], [0.32, 3.73, 9.35], [3.14, 3.41, 10.12], [1.28, 0.95, 9.72], [6.0, 4.3, 2.95], [4.87, 6.84, 6.96], [8.56, 4.56, 2.47], [5.09, 0.13, 0.84], [0.04, 6.55, 10.32], [0.77, 4.46, 6.92], [6.83, 6.51, 3.74], [0.7, 7.87, 7.88], [8.43, 0.1, 3.5], [6.26, 4.53, 5.97], [3.56, 4.32, 2.32], [7.56, 1.69, 1.41], [5.83, 2.06, 9.7], [3.07, 0.96, 3.12], [2.27, 3.83, 4.99], [6.92, 6.33, 0.78], [7.14, 7.21, 6.3], [8.35, 2.57, 4.19]], "O": [[8.51, 4.63, 10.11], [1.87, 10.27, 1.01], [5.46, 9.13, 6.16], [1.59, 2.58, 1.11], [1.62, 2.41, 7.99], [6.91, 5.78, 8.53], [1.42, 5.03, 0.84], [9.38, 0.81, 5.62], [3.74, 9.04, 2.28], [0.11, 3.69, 3.99], [4.84, 2.51, 5.05], [10.35, 0.95, 1.94], [2.94, 9.09, 7.31], [5.07, 2.62, 1.53], [9.81, 5.9, 8.08], [4.62, 3.46, 7.77], [0.01, 6.8, 5.63], [3.61, 8.81, 10.29], [1.6, 6.27, 3.39], [0.59, 8.32, 2.87], [0.5, 9.28, 10.06], [5.31, 0.24, 3.68], [8.9, 8.41, 9.28], [3.81, 0.45, 5.97], [5.58, 4.5, 10.21], [8.8, 5.37, 5.0], [8.58, 9.97, 0.76], [1.03, 1.69, 4.92], [6.41, 1.76, 7.06], [7.6, 0.15, 9.03]], "Si": [[9.97, 5.15, 9.51], [8.05, 6.85, 4.91], [6.27, 0.96, 8.47], [7.98, 9.52, 9.97], [2.74, 8.76, 1.03], [5.53, 3.04, 6.44], [9.2, 4.12, 4.03], [4.7, 3.34, 9.41], [4.32, 10.57, 2.41], [4.28, 9.91, 6.98], [0.33, 0.44, 5.73], [5.73, 5.3, 4.43], [6.02, 1.59, 0.7], [10.49, 7.96, 9.32], [2.59, 3.96, 1.04], [1.56, 2.63, 9.96], [4.14, 1.12, 4.52], [6.32, 5.89, 7.04], [7.02, 5.21, 10.0], [4.93, 9.72, 10.1], [1.33, 9.2, 7.02], [0.58, 6.27, 7.04], [7.23, 5.57, 2.4], [8.78, 0.56, 1.83]]}}, "density": {"method": "The volume that VASP's r²SCAN+rVV10 gave after the learned potential's quench.", "known_error": "It was 4% from the measured density (root mean square) in 45 oxide glasses and dense films.", "g_per_cm3": 2.49}, "thermal_conductivity": {"method": "Calculated by the harmonic theory of Allen and Feldman, in r²SCAN+rVV10 without spin, by our plane-wave PAW DFT code. That relaxed the cell's atoms again at its volume, to 0.003 eV/Å, and found its force constants by perturbation theory, at 500 eV and Γ. They were interpolated to 4×4×4 wavevectors, with the long-ranged forces of the Born charges. A mode's diffusivity sums its couplings to the others by the heat flux, and we gave that sum's delta function a Gaussian's standard deviation of 1.9 meV, which is four spacings of the lower half of the modes. The modes have Bose–Einstein statistics, and the structure is frozen at every temperature. Anharmonicity, the long free paths of sound waves, any electrons' heat and a film's interfaces are left out.", "known_error": "It usually reads low, and it failed its check on films. For about 55 bulk oxide glasses at room temperature, it gave a median 0.8 of the measured value, and 0.65 to 1.1 for eight in ten. About a quarter of those were measured as diffusivities, which we multiplied by our own heat capacities. For 19 oxide and nitride films the median was 0.8 too, but that range was 0.5 to 1.6, and it predicted the changes between one laboratory's films no better than assuming none. In–Zn and In–Ga–Zn oxides read 0.45 to 0.75, and no oxide of Hf or Zr could be checked. Other temperatures are nearly unchecked, and the cold values can be much lower still, as Si₃N₄'s was at 100 K.", "at_300_k_w_per_m_k": 0.998, "along_x_y_and_z_at_300_k_w_per_m_k": [0.898, 1.11, 0.989], "by_temperature_w_per_m_k": {"100 K": 0.414, "150 K": 0.624, "200 K": 0.784, "250 K": 0.905, "300 K": 0.998, "400 K": 1.13, "500 K": 1.21, "600 K": 1.26}}, "dielectric_response": {"method": "Perturbation theory in r²SCAN+rVV10 by our DFT code, on a shifted 2×2×2 mesh, with the ions' part from the harmonic modes at Γ. One soft mode can dominate that part in a cell.", "known_error": "These weren't themselves checked against measurements. In 356 oxide cells both constants were a median 2% above those of a method in VASP, whose static constant erred by about 25% against measured oxides. That one was 1.6 to 1.8 times too high for five of nine films with much La or Zr, and only 0.4 to 0.6 of the four highest measured constants, those of Nb₂O₅, SrTa₂O₆, LaLuO₃ and a bismuth borate.", "electronic_dielectric_constant": 2.97, "static_dielectric_constant": 5.75, "mean_born_charges_e": {"Al": 2.71, "B": 2.02, "N": -2.09, "O": -1.82, "Si": 3.25}}, "notes_on_the_results": {"caution": ["In this cell, as last relaxed in r²SCAN+rVV10 by our DFT code, boron has only two neighbours within 2 Å at 2 of 13 sites. The learned potential's fast quench often leaves such atoms, which a real glass needn't have. In r²SCAN+rVV10, cells with them typically have a harmonic mode at 1,800 to 2,100 cm⁻¹, which cells without them lack."]}, "run_times": ["r²SCAN+rVV10 relaxation, perturbation theory with a field and Allen–Feldman sums in our DFT code (100 atoms): 385 s on 16 vCPUs (AMD EPYC)."]}